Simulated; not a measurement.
{"formula": "La2Ni3Ga", "space_group": "Fmmm", "property": "relaxed structure and formation energy", "method": {"name": "r²SCAN", "program": "dft", "known_error": "On alloys and other crystals with few anions or none in our tests, it missed measured formation enthalpies by 0.05 eV per atom and volumes by 1.5% on average. Its competing phases and elements may have used any of our builds. Put on one zero, their energies agreed within 0.13 meV per atom in nine of ten, but about one magnetic run in fifty ended in another state."}, "notes": ["A learned potential took the relaxation's first steps, and DFT finished it. No distortion of lower symmetry was looked for, except any that an order of spins or orbitals brings, so the crystal may be unstable against one.", "The hull is built from a list of measured and predicted phases of these elements, in the same method. Most of those were relaxed by a learned potential and then loosely by DFT, which in a few left the potential's cell as it was.", "In our tests the cohesive energies of 22 transition metals missed by 0.4 eV per atom on average, and a compound carries its elements' errors in proportion.", "The states at the Fermi level are averaged over about 0.1 eV.", "A label such as La1 counts that element's sites, in the structure's order.", "The formation energy is relative to double hcp La, ferromagnetic fcc Ni and α-Ga."], "structure": {"cell": {"a": 8.144, "b": 8.36, "c": 14.224}, "sites": [["La", "8f", 0.25, 0.25, 0.25], ["La", "8g", 0.2418, 0, 0], ["Ni", "8i", 0, 0, 0.1647], ["Ni", "16m", 0, 0.2508, 0.4168], ["Ga", "8i", 0, 0, 0.334]], "relaxed_in": "r²SCAN", "before_relaxation": {"source": "a calculated one from the Alexandria database", "space_group": "Fmmm", "cell": {"a": 8.039, "b": 8.483, "c": 14.354}, "sites": [["La", "8f", 0.25, 0.25, 0.25], ["La", "8g", 0.2415, 0, 0], ["Ni", "8i", 0, 0, 0.1646], ["Ni", "16m", 0, 0.2497, 0.4164], ["Ga", "8i", 0, 0, 0.3338]]}}, "values": {"formation_energy_eV_per_atom": -0.37, "energy_above_hull_meV_per_atom": 76, "cohesive_energy_eV_per_atom": 4.48, "band_gap_eV": 0.0, "states_at_fermi_level_per_eV_per_atom": 0.8, "unenhanced_sommerfeld_coefficient_mJ_per_K2_per_mol_of_atoms": 1.88, "density_g_per_cm3": 7.18, "volume_Å3_per_atom": 20.18, "magnetic_order": "none", "dimensions_of_bonding": 3, "is_polar": false, "nearest_neighbours_Å": {"Ni–Ni": 2.37, "Ni–Ga": 2.4, "La–Ni": 3.06}, "neighbours": {"La1": "8 Ni (4 at 3.13 and 4 at 3.16 Å) and 4 Ga at 3.15 Å", "La2": "10 Ni (2 at 3.06, 4 at 3.10 and 4 at 3.20 Å), 2 Ga at 3.16 Å and 1 La at 3.94 Å", "Ni1": "2 Ni at 2.38 Å, 1 Ga at 2.41 Å and 6 La (2 at 3.06 and 4 at 3.16 Å)", "Ni2": "2 Ni at 2.37 and 2.38 Å, 1 Ga at 2.40 Å and 6 La (2 at 3.10, 2 at 3.13 and 2 at 3.20 Å)", "Ga": "3 Ni (2 at 2.40 and 1 at 2.41 Å) and 6 La (4 at 3.15 and 2 at 3.16 Å)"}, "lowest_mixture_of_other_formulas": [{"formula": "LaNiGa", "space_group": "P2_1/c", "share_of_atoms": 0.5, "formation_energy_eV_per_atom": -0.615, "structure_is_from": "the Materials Project"}, {"formula": "La7Ni16", "space_group": "I-42m", "share_of_atoms": 0.426, "formation_energy_eV_per_atom": -0.278, "structure_is_from": "the Materials Project"}, {"formula": "LaNi", "space_group": "Cmcm", "share_of_atoms": 0.074, "formation_energy_eV_per_atom": -0.264, "structure_is_from": "the Materials Project"}], "energy_above_that_mixture_meV_per_atom": 76}, "notes_on_the_results": {"notes": ["Another structure of this formula, one from Alexandria in space group P6_3/mmc, lies 19 meV per atom below the crystal. That structure has a formation energy of −0.388 eV per atom and 20.3 Å³ per atom, and is listed with 12 atoms in its primitive cell. On its own mesh of k-points, that structure's gap is zero in r²SCAN.", "No lower state came from starting with parallel or opposed spins."]}, "run_times": {"relaxation_and_ground_state": ["The learned potential PET-OMat, first guess at the structure, which DFT may not use (12 atoms): 8 s on 4 vCPUs (Intel Xeon).", "r²SCAN single point, 9 runs (12 atoms): from 26 s (144 k-points, light settings) to 79 s (144 k-points, spin-polarised, light settings) on 4 vCPUs (Intel Xeon), summing to 7.7 min.", "r²SCAN single point, 2 runs (24 atoms, 72 k-points, spin-polarised, light settings): 23 to 25 s each on 16 vCPUs (Intel Xeon).", "r²SCAN relaxation (12 atoms, 189 k-points, 5 steps): 16 s on 16 vCPUs (Intel Xeon).", "r²SCAN single point with band energies (12 atoms, 180 k-points, bands at 160 k-points): 32 s on 16 vCPUs (Intel Xeon).", "Together these used 57 vCPU-minutes."]}}